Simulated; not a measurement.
{"formula": "BaGeF6", "space_group": "R-3m", "property": "band gap under pressure", "method": {"name": "r²SCAN, from cells of slightly less and more volume with the shape and atoms relaxed, at 0 K", "program": "dft", "known_error": "In our tests of r²SCAN on nine mostly stiff crystals without moments, the gap's dE/d ln V was on average 1.0 eV from the measured one and its dE/dP 7 meV per GPa, though a soft crystal's error per GPa can be many times that."}, "notes": ["The remaining notes are on the crystal's structure and ground state.", "The gap of a halide in r²SCAN is typically 25 to 35% too narrow, by our tests."], "structure": {"cell": {"a": 7.341, "c": 7.107}, "sites": [["Ba", "3a", 0, 0, 0], ["Ge", "3b", 0, 0, 0.5], ["F", "18h", 0.1137, 0.8863, 0.6515]], "relaxed_in": "r²SCAN", "starting_structure": "a measured one from the Crystallography Open Database"}, "values": {"gap_slope_with_pressure_meV_per_GPa": 59.2, "gap_slope_with_log_volume_eV": -3.53, "least_direct_gap_slope_with_log_volume_eV": -3.53, "hydrostatic_bulk_modulus_GPa": 59.7}, "ground_state": {"method": "r²SCAN", "program": "dft", "energy_above_hull_meV_per_atom": 0, "band_gap_eV": 7.07, "magnetic_order": "none"}, "notes_on_the_results": {"notes": ["With 2% less and more volume (steps of 0.02 in ln V), and the shape and atoms relaxed, the pressure changes by +1.27 and −1.12 GPa, which is a bulk modulus of 59.7 GPa. Each 1% of volume changes a by 0.35% and c by 0.31%.", "The r²SCAN gap changes by +72 meV when squeezed and by −69 meV when stretched, so dE/d ln V is −3.53 eV and dE/dP is 59.2 meV per GPa.", "The gap stays direct, so the least direct gap has nearly the same slope."]}, "run_times": {"this_property": ["r²SCAN relaxation in a fixed cell, 5 runs (8 atoms, 325 k-points): from 9 s (2 steps) to 18 s (4 steps) on 4 vCPUs (AMD EPYC), summing to 63 s.", "r²SCAN single point with band energies, 3 runs (8 atoms, 100 k-points, bands at 28 k-points): 8 s each on 4 vCPUs (AMD EPYC), summing to 24 s.", "Together these used 5.8 vCPU-minutes."]}}